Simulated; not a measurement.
{"material": "amorphous Si₀.₉B₀.₁O₁.₉₅ on 3C-SiC", "family": "amorphous insulators on silicon, germanium and other cubic channels", "design": {"channel": "3C-SiC", "host": "Si", "guest": "B", "share": 0.1, "nitrogen": 0}, "what": "one periodic stack of amorphous Si₀.₉B₀.₁O₁.₉₅ and 3C-SiC(001), with two interfaces", "formula": "B4C60O88Si101", "method": "A stack is periodic, with two abrupt interfaces on 3C-SiC(001), and has no native oxide, interlayer, hydrogen or fixed charge. Both of the channel's faces end in Si. The insulator has just enough extra anions to take the electrons of the faces' cut bonds. The insulator was melted and quenched between the faces by the learned potential PET-MAD, with every mass set to 25 u, under restraints that keep the channel whole, its back bonds free of anions, the anions apart and the film unpolarised. Then r²SCAN relaxed it for up to about eight steps at one k-point, with the channel's inner planes held, and lined up the two sides by the potentials at their atoms. The insulator's edges are medians over 6 cells of the glass alone, which PET-MAD quenched and r²SCAN relaxed. They are from PBE0 with 1/ε∞ of exact exchange, in one snapshot of PET-MAD's zero-point and 300 K vibrations. The channel's edges are HSE06's at r²SCAN's lattice, with the valence edge raised as spin–orbit coupling raises r²SCAN's. The code is our DFT code, but for the channel's lattice and spin–orbit shift and the glass's ε∞, which are VASP's.", "check_against_measurements": {"summary": "This method failed its check, against internal photoemission from one group on 12 channels and photoemission from seven groups on silicon. Between channels, a change in the insulator's conduction edge over the channel's valence edge was 0.68 eV off (root mean square), where 0.5 was allowed and predicting no change gives 0.70. A change of insulator was 0.69 eV off for electrons, against 0.64, and 0.87 for holes, against 0.92. Without silica, both were about twice as far off as predicting no change. Against internal photoemission, the conduction edges of insulators other than silica lay 0.5 eV too low on silicon, on average, and 0.5 eV too high on germanium. Barriers for holes were 0.7 eV too high on average, and Al₂O₃'s and HfO₂'s on silicon 0.9 to 2.3 eV too high. Nine of the alloy channels weren't compared, SiGe among them. The channel's gap, which the barrier for electrons subtracts, is unchecked, as are the density, the permittivity and the bonds.", "properties": {}}, "caveats": ["The potential feels no long-range field, and it sets where the ions near the interface end up, and so the interface's dipole. Melting eight pairs again in r²SCAN moved their mean barriers by up to 0.7 eV, and the standard errors leave that out.", "A stack has a gap if r²SCAN gives it over 0.3 eV at its one k-point. The others are averaged in, and the mean is unsound if they are the majority.", "By our own rule, a cell is partly crystallised if its cations' strongest Bragg peak is over half a perfect crystal's. Glassy ones have 0.15 to 0.4 of it, and some lie between.", "The hybrid's gaps of these glasses can miss those of real films by about 2 eV either way. Silica's is 9.9 eV against a measured 8.9 (Afanas'ev and Stesmans, 2000)."], "against_photoemission": "This very pair wasn't compared. In the check's SiO₂ on 3C-SiC, the insulator's conduction edge over the channel's valence edge is within 0.1 eV of one group's measured value, and the barrier for holes is 1.09 eV above what follows from that group's gap of the insulator. This design may miss by another amount.", "this_stack": {"electron_barrier_ev": 3.768, "hole_barrier_ev": 4.03, "r2scan_gap_at_one_k_point_ev": 2.687}, "mean_of_all_stacks": {"electron_barrier_ev": 3.853, "hole_barrier_ev": 3.946, "percent_with_a_gap": 100.0}, "partly_crystallised": false, "strongest_bragg_peak_of_the_cations": 0.202, "mean_atom_of_the_channel_faces": {"bonds_to_insulator_anions": 2.0, "bonds_to_insulator_cations": 0.0, "bonds_along_the_face": 0.0, "share_with_under_four_bonds": 0.0}, "largest_force_left_ev_angstrom": 0.062, "quench_ps": 13.8, "structure_from_learned_potential": {"lattice_angstrom": [[8.708, 4.354, 0.0], [-4.354, 8.708, 0.0], [0.0, 0.0, 33.058]], "sites_fractional": [["Si", 0.958, 0.9955, 0.3947], ["Si", 0.3249, 0.1081, 0.4002], ["Si", 0.1796, 0.3835, 0.3988], ["Si", 0.5359, 0.5212, 0.3965], ["Si", 0.3966, 0.7988, 0.3941], ["Si", 0.6822, 0.8929, 0.3913], ["Si", 0.6111, 0.2037, 0.3915], ["Si", 0.8918, 0.2974, 0.3914], ["Si", 0.8192, 0.6058, 0.3913], ["Si", 0.1046, 0.702, 0.3943], ["C", 0.2477, 0.2448, 0.3649], ["C", 0.3478, 0.9542, 0.3644], ["C", 0.4552, 0.6516, 0.3621], ["C", 0.553, 0.3591, 0.3634], ["C", 0.6476, 0.0494, 0.3599], ["C", 0.7501, 0.7493, 0.3597], ["C", 0.8536, 0.4509, 0.3599], ["C", 0.9412, 0.1468, 0.3599], ["C", 0.0469, 0.8547, 0.3639], ["C", 0.1556, 0.5451, 0.3647], ["Si", 0.099, 0.1959, 0.3298], ["Si", 0.1983, 0.9042, 0.3306], ["Si", 0.3034, 0.5971, 0.3303], ["Si", 0.3989, 0.3028, 0.3308], ["Si", 0.4962, 0.0006, 0.3289], ["Si", 0.6008, 0.6999, 0.3279], ["Si", 0.7014, 0.4027, 0.3284], ["Si", 0.7962, 0.0985, 0.3272], ["Si", 0.9003, 0.8014, 0.3285], ["Si", 0.0048, 0.4991, 0.3289], ["C", 0.15, 0.05, 0.2963], ["C", 0.45, 0.15, 0.2963], ["C", 0.35, 0.45, 0.2963], ["C", 0.65, 0.55, 0.2963], ["C", 0.55, 0.85, 0.2963], ["C", 0.85, 0.95, 0.2963], ["C", 0.75, 0.25, 0.2963], ["C", 0.05, 0.35, 0.2963], ["C", 0.95, 0.65, 0.2963], ["C", 0.25, 0.75, 0.2963], ["Si", 0.0, 0.0, 0.2634], ["Si", 0.3, 0.1, 0.2634], ["Si", 0.2, 0.4, 0.2634], ["Si", 0.5, 0.5, 0.2634], ["Si", 0.4, 0.8, 0.2634], ["Si", 0.7, 0.9, 0.2634], ["Si", 0.6, 0.2, 0.2634], ["Si", 0.9, 0.3, 0.2634], ["Si", 0.8, 0.6, 0.2634], ["Si", 0.1, 0.7, 0.2634], ["C", 0.25, 0.25, 0.2305], ["C", 0.35, 0.95, 0.2305], ["C", 0.45, 0.65, 0.2305], ["C", 0.55, 0.35, 0.2305], ["C", 0.65, 0.05, 0.2305], ["C", 0.75, 0.75, 0.2305], ["C", 0.85, 0.45, 0.2305], ["C", 0.95, 0.15, 0.2305], ["C", 0.05, 0.85, 0.2305], ["C", 0.15, 0.55, 0.2305], ["Si", 0.1, 0.2, 0.1976], ["Si", 0.2, 0.9, 0.1976], ["Si", 0.3, 0.6, 0.1976], ["Si", 0.4, 0.3, 0.1976], ["Si", 0.5, 1.0, 0.1976], ["Si", 0.6, 0.7, 0.1976], ["Si", 0.7, 0.4, 0.1976], ["Si", 0.8, 0.1, 0.1976], ["Si", 0.9, 0.8, 0.1976], ["Si", 1.0, 0.5, 0.1976], ["C", 0.15, 0.05, 0.1646], ["C", 0.45, 0.15, 0.1646], ["C", 0.35, 0.45, 0.1646], ["C", 0.65, 0.55, 0.1646], ["C", 0.55, 0.85, 0.1646], ["C", 0.85, 0.95, 0.1646], ["C", 0.75, 0.25, 0.1646], ["C", 0.05, 0.35, 0.1646], ["C", 0.95, 0.65, 0.1646], ["C", 0.25, 0.75, 0.1646], ["Si", 0.0, 0.0, 0.1317], ["Si", 0.3, 0.1, 0.1317], ["Si", 0.2, 0.4, 0.1317], ["Si", 0.5, 0.5, 0.1317], ["Si", 0.4, 0.8, 0.1317], ["Si", 0.7, 0.9, 0.1317], ["Si", 0.6, 0.2, 0.1317], ["Si", 0.9, 0.3, 0.1317], ["Si", 0.8, 0.6, 0.1317], ["Si", 0.1, 0.7, 0.1317], ["C", 0.25, 0.25, 0.0988], ["C", 0.35, 0.95, 0.0988], ["C", 0.45, 0.65, 0.0988], ["C", 0.55, 0.35, 0.0988], ["C", 0.65, 0.05, 0.0988], ["C", 0.75, 0.75, 0.0988], ["C", 0.85, 0.45, 0.0988], ["C", 0.95, 0.15, 0.0988], ["C", 0.05, 0.85, 0.0988], ["C", 0.15, 0.55, 0.0988], ["Si", 0.0987, 0.2016, 0.0674], ["Si", 0.1975, 0.9041, 0.0677], ["Si", 0.2967, 0.6021, 0.064], ["Si", 0.4024, 0.3032, 0.0637], ["Si", 0.5016, 0.0015, 0.0674], ["Si", 0.5983, 0.6987, 0.0659], ["Si", 0.6943, 0.3995, 0.0638], ["Si", 0.7975, 0.1013, 0.0661], ["Si", 0.9018, 0.7999, 0.0659], ["Si", 0.0025, 0.502, 0.065], ["C", 0.1474, 0.053, 0.0353], ["C", 0.4537, 0.1472, 0.0331], ["C", 0.346, 0.4549, 0.0258], ["C", 0.6424, 0.5506, 0.0295], ["C", 0.5514, 0.8531, 0.0356], ["C", 0.8498, 0.9511, 0.0345], ["C", 0.7427, 0.2472, 0.0304], ["C", 0.0478, 0.3471, 0.0341], ["C", 0.9563, 0.6527, 0.0301], ["C", 0.2462, 0.7608, 0.0342], ["Si", 0.9943, 0.0159, 0.003], ["Si", 0.3, 0.094, 0.004], ["Si", 0.1937, 0.3699, 0.998], ["Si", 0.4874, 0.5384, 0.991], ["Si", 0.3963, 0.821, 0.0047], ["Si", 0.7043, 0.8878, 0.0031], ["Si", 0.6016, 0.1688, 0.9965], ["Si", 0.8968, 0.3035, 0.001], ["Si", 0.8003, 0.5989, 0.0003], ["Si", 0.1006, 0.7375, 0.998], ["Si", 0.1264, 0.5517, 0.9284], ["Si", 0.1342, 0.3411, 0.8016], ["O", 0.1406, 0.1767, 0.6226], ["O", 0.3114, 0.4958, 0.5043], ["O", 0.7776, 0.9054, 0.8622], ["O", 0.0697, 0.9766, 0.5732], ["O", 0.6533, 0.7715, 0.7182], ["O", 0.7867, 0.5492, 0.6548], ["O", 0.3479, 0.957, 0.9786], ["O", 0.1619, 0.5646, 0.5574], ["Si", 0.6531, 0.2318, 0.7918], ["Si", 0.5115, 0.2394, 0.9074], ["O", 0.4487, 0.2251, 0.7177], ["O", 0.9162, 0.4078, 0.8723], ["O", 0.9307, 0.4388, 0.7131], ["O", 0.2318, 0.6732, 0.6372], ["O", 0.9169, 0.3117, 0.6434], ["O", 0.4465, 0.6949, 0.9778], ["O", 0.6862, 0.5589, 0.4171], ["Si", 0.9527, 0.318, 0.5211], ["O", 0.6099, 0.0334, 0.6864], ["B", 0.2503, 0.5338, 0.638], ["O", 0.6966, 0.1793, 0.7475], ["O", 0.2104, 0.8825, 0.7691], ["O", 0.8826, 0.5673, 0.581], ["O", 0.6506, 0.0658, 0.4922], ["Si", 0.8527, 0.807, 0.8285], ["O", 0.4514, 0.5351, 0.4382], ["O", 0.7861, 0.5803, 0.76], ["Si", 0.3607, 0.942, 0.7807], ["Si", 0.3436, 0.7963, 0.6317], ["O", 0.1079, 0.9534, 0.4974], ["O", 0.5237, 0.3201, 0.4813], ["O", 0.026, 0.3477, 0.4168], ["O", 0.5713, 0.0023, 0.5997], ["O", 0.0406, 0.8802, 0.9773], ["Si", 0.0523, 0.3148, 0.6156], ["O", 0.63, 0.8677, 0.5345], ["O", 0.9471, 0.1578, 0.9782], ["Si", 0.5631, 0.5235, 0.8973], ["O", 0.6889, 0.3113, 0.6819], ["O", 0.5082, 0.3157, 0.7889], ["O", 0.2424, 0.3614, 0.8383], ["O", 0.2597, 0.657, 0.8085], ["Si", 0.0001, 0.5903, 0.546], ["O", 0.0461, 0.674, 0.7518], ["O", 0.2724, 0.3612, 0.4393], ["Si", 0.196, 0.0449, 0.5983], ["O", 0.8498, 0.976, 0.5242], ["O", 0.4776, 0.6166, 0.8635], ["O", 0.8184, 0.9327, 0.4166], ["Si", 0.6796, 0.7075, 0.763], ["O", 0.3676, 0.4374, 0.5702], ["O", 0.0093, 0.0748, 0.4338], ["O", 0.4334, 0.776, 0.5896], ["O", 0.5463, 0.2456, 0.9562], ["O", 0.8429, 0.4489, 0.9782], ["Si", 0.8895, 0.2785, 0.8428], ["B", 0.2794, 0.5006, 0.5444], ["O", 0.9587, 0.6533, 0.4167], ["O", 0.0283, 0.2256, 0.8199], ["B", 0.7111, 0.9673, 0.5166], ["O", 0.4792, 0.256, 0.6201], ["O", 0.8322, 0.1579, 0.8715], ["O", 0.9862, 0.6168, 0.9108], ["Si", 0.6096, 0.1881, 0.7059], ["O", 0.7522, 0.7469, 0.9783], ["O", 0.3299, 0.0925, 0.5714], ["Si", 0.5844, 0.8463, 0.5818], ["O", 0.5382, 0.6548, 0.7857], ["O", 0.5426, 0.8466, 0.4168], ["O", 0.5004, 0.496, 0.943], ["O", 0.7598, 0.826, 0.7884], ["O", 0.5672, 0.216, 0.5507], ["O", 0.2538, 0.2272, 0.9783], ["Si", 0.5455, 0.8873, 0.7023], ["Si", 0.4847, 0.137, 0.5857], ["O", 0.5771, 0.0929, 0.893], ["Si", 0.4683, 0.4191, 0.6091], ["Si", 0.3841, 0.2438, 0.763], ["Si", 0.6356, 0.2259, 0.5067], ["O", 0.0235, 0.4575, 0.789], ["O", 0.1778, 0.6703, 0.9591], ["Si", 0.0014, 0.9116, 0.533], ["O", 0.2581, 0.0841, 0.4451], ["O", 0.7731, 0.3255, 0.8105], ["Si", 0.3942, 0.4196, 0.4688], ["O", 0.3494, 0.2718, 0.8976], ["O", 0.4558, 0.9211, 0.7418], ["O", 0.2353, 0.32, 0.7627], ["O", 0.2523, 0.9342, 0.6303], ["O", 0.7169, 0.5788, 0.9055], ["O", 0.4196, 0.8598, 0.8206], ["O", 0.9868, 0.748, 0.5327], ["Si", 0.7457, 0.5901, 0.6089], ["O", 0.6584, 0.0227, 0.9771], ["O", 0.7918, 0.2846, 0.5111], ["Si", 0.9452, 0.5381, 0.7525], ["Si", 0.1146, 0.09, 0.4703], ["O", 0.4768, 0.1557, 0.4164], ["Si", 0.704, 0.0562, 0.8622], ["Si", 0.829, 0.4023, 0.675], ["O", 0.0179, 0.8189, 0.8195], ["Si", 0.4236, 0.6906, 0.8208], ["O", 0.2357, 0.4953, 0.8961], ["O", 0.25, 0.7517, 0.4173], ["O", 0.3511, 0.1038, 0.7879], ["O", 0.5835, 0.3648, 0.8821], ["O", 0.1435, 0.4457, 0.6306], ["O", 0.8407, 0.6487, 0.8424], ["B", 0.2752, 0.3732, 0.8779], ["O", 0.9691, 0.4804, 0.51], ["O", 0.0632, 0.2216, 0.4966], ["O", 0.1078, 0.4248, 0.9593], ["O", 0.6414, 0.0922, 0.8183], ["Si", 0.8625, 0.5604, 0.8826], ["O", 0.0007, 0.3077, 0.5684], ["O", 0.4541, 0.8142, 0.6677], ["O", 0.698, 0.7501, 0.6041], ["Si", 0.1316, 0.7518, 0.788], ["O", 0.6147, 0.4908, 0.5981], ["O", 0.7515, 0.25, 0.4163], ["O", 0.3835, 0.4901, 0.6457]]}, "structure_after_r2scan": {"lattice_angstrom": [[8.708, 4.354, 0.0], [-4.354, 8.708, 0.0], [0.0, 0.0, 33.058]], "sites_fractional": [["Si", 0.9595, 0.9939, 0.3948], ["Si", 0.326, 0.1068, 0.4001], ["Si", 0.1813, 0.3815, 0.3991], ["Si", 0.5367, 0.5192, 0.397], ["Si", 0.3972, 0.7984, 0.3941], ["Si", 0.6828, 0.8928, 0.3913], ["Si", 0.6118, 0.2031, 0.3914], ["Si", 0.8927, 0.297, 0.3916], ["Si", 0.8194, 0.6058, 0.3914], ["Si", 0.1049, 0.7009, 0.3943], ["C", 0.2488, 0.2439, 0.3651], ["C", 0.3482, 0.9535, 0.3644], ["C", 0.4551, 0.65, 0.3627], ["C", 0.5538, 0.3586, 0.3635], ["C", 0.6481, 0.0492, 0.3599], ["C", 0.7503, 0.749, 0.3598], ["C", 0.8542, 0.4505, 0.3602], ["C", 0.9426, 0.1459, 0.3606], ["C", 0.0472, 0.8537, 0.3639], ["C", 0.1559, 0.5438, 0.3651], ["Si", 0.0994, 0.1959, 0.33], ["Si", 0.1985, 0.9037, 0.3307], ["Si", 0.3033, 0.5967, 0.3306], ["Si", 0.3995, 0.3023, 0.3309], ["Si", 0.4966, 0.0007, 0.329], ["Si", 0.6008, 0.6994, 0.3282], ["Si", 0.7018, 0.4029, 0.3286], ["Si", 0.7971, 0.0983, 0.3275], ["Si", 0.9002, 0.8014, 0.3287], ["Si", 0.005, 0.4986, 0.3292], ["C", 0.15, 0.05, 0.2963], ["C", 0.45, 0.15, 0.2963], ["C", 0.35, 0.45, 0.2963], ["C", 0.65, 0.55, 0.2963], ["C", 0.55, 0.85, 0.2963], ["C", 0.85, 0.95, 0.2963], ["C", 0.75, 0.25, 0.2963], ["C", 0.05, 0.35, 0.2963], ["C", 0.95, 0.65, 0.2963], ["C", 0.25, 0.75, 0.2963], ["Si", 0.0, 0.0, 0.2634], ["Si", 0.3, 0.1, 0.2634], ["Si", 0.2, 0.4, 0.2634], ["Si", 0.5, 0.5, 0.2634], ["Si", 0.4, 0.8, 0.2634], ["Si", 0.7, 0.9, 0.2634], ["Si", 0.6, 0.2, 0.2634], ["Si", 0.9, 0.3, 0.2634], ["Si", 0.8, 0.6, 0.2634], ["Si", 0.1, 0.7, 0.2634], ["C", 0.25, 0.25, 0.2305], ["C", 0.35, 0.95, 0.2305], ["C", 0.45, 0.65, 0.2305], ["C", 0.55, 0.35, 0.2305], ["C", 0.65, 0.05, 0.2305], ["C", 0.75, 0.75, 0.2305], ["C", 0.85, 0.45, 0.2305], ["C", 0.95, 0.15, 0.2305], ["C", 0.05, 0.85, 0.2305], ["C", 0.15, 0.55, 0.2305], ["Si", 0.1, 0.2, 0.1976], ["Si", 0.2, 0.9, 0.1976], ["Si", 0.3, 0.6, 0.1976], ["Si", 0.4, 0.3, 0.1976], ["Si", 0.5, 1.0, 0.1976], ["Si", 0.6, 0.7, 0.1976], ["Si", 0.7, 0.4, 0.1976], ["Si", 0.8, 0.1, 0.1976], ["Si", 0.9, 0.8, 0.1976], ["Si", 1.0, 0.5, 0.1976], ["C", 0.15, 0.05, 0.1646], ["C", 0.45, 0.15, 0.1646], ["C", 0.35, 0.45, 0.1646], ["C", 0.65, 0.55, 0.1646], ["C", 0.55, 0.85, 0.1646], ["C", 0.85, 0.95, 0.1646], ["C", 0.75, 0.25, 0.1646], ["C", 0.05, 0.35, 0.1646], ["C", 0.95, 0.65, 0.1646], ["C", 0.25, 0.75, 0.1646], ["Si", 0.0, 0.0, 0.1317], ["Si", 0.3, 0.1, 0.1317], ["Si", 0.2, 0.4, 0.1317], ["Si", 0.5, 0.5, 0.1317], ["Si", 0.4, 0.8, 0.1317], ["Si", 0.7, 0.9, 0.1317], ["Si", 0.6, 0.2, 0.1317], ["Si", 0.9, 0.3, 0.1317], ["Si", 0.8, 0.6, 0.1317], ["Si", 0.1, 0.7, 0.1317], ["C", 0.25, 0.25, 0.0988], ["C", 0.35, 0.95, 0.0988], ["C", 0.45, 0.65, 0.0988], ["C", 0.55, 0.35, 0.0988], ["C", 0.65, 0.05, 0.0988], ["C", 0.75, 0.75, 0.0988], ["C", 0.85, 0.45, 0.0988], ["C", 0.95, 0.15, 0.0988], ["C", 0.05, 0.85, 0.0988], ["C", 0.15, 0.55, 0.0988], ["Si", 0.0993, 0.2005, 0.0673], ["Si", 0.1979, 0.9032, 0.0676], ["Si", 0.2973, 0.6016, 0.0641], ["Si", 0.4025, 0.3019, 0.0639], ["Si", 0.502, 0.0002, 0.0675], ["Si", 0.5986, 0.6982, 0.066], ["Si", 0.6953, 0.3988, 0.064], ["Si", 0.7982, 0.1, 0.0661], ["Si", 0.9026, 0.7993, 0.0659], ["Si", 0.0029, 0.5009, 0.0651], ["C", 0.1483, 0.0519, 0.0353], ["C", 0.4545, 0.1458, 0.0335], ["C", 0.3469, 0.4535, 0.0264], ["C", 0.6437, 0.5496, 0.0302], ["C", 0.552, 0.8518, 0.0357], ["C", 0.8509, 0.9499, 0.0347], ["C", 0.7437, 0.2462, 0.0308], ["C", 0.0488, 0.3462, 0.0343], ["C", 0.9573, 0.6517, 0.0304], ["C", 0.2471, 0.7596, 0.0344], ["Si", 0.9955, 0.0138, 0.0031], ["Si", 0.3015, 0.0923, 0.0043], ["Si", 0.1953, 0.3684, 0.9988], ["Si", 0.4897, 0.5356, 0.9927], ["Si", 0.3975, 0.8183, 0.0047], ["Si", 0.7054, 0.8863, 0.0036], ["Si", 0.6036, 0.1665, 0.9978], ["Si", 0.8981, 0.3016, 0.0015], ["Si", 0.8012, 0.5977, 0.0008], ["Si", 0.1019, 0.7358, 0.9984], ["Si", 0.1356, 0.5473, 0.9291], ["Si", 0.1403, 0.3239, 0.8045], ["O", 0.1482, 0.1645, 0.6249], ["O", 0.317, 0.4836, 0.5059], ["O", 0.7815, 0.8854, 0.8654], ["O", 0.0804, 0.9639, 0.5755], ["O", 0.6594, 0.7569, 0.7212], ["O", 0.7938, 0.5349, 0.6566], ["O", 0.3496, 0.9552, 0.979], ["O", 0.1707, 0.5524, 0.5599], ["Si", 0.6628, 0.2143, 0.7955], ["Si", 0.5176, 0.2282, 0.9087], ["O", 0.4596, 0.2112, 0.7216], ["O", 0.9242, 0.3896, 0.876], ["O", 0.9416, 0.4283, 0.7145], ["O", 0.24, 0.6604, 0.6405], ["O", 0.925, 0.2988, 0.6453], ["O", 0.4462, 0.6903, 0.9784], ["O", 0.6867, 0.5595, 0.4171], ["Si", 0.9584, 0.3092, 0.5229], ["O", 0.6188, 0.0189, 0.6901], ["B", 0.2586, 0.5209, 0.6398], ["O", 0.7066, 0.1642, 0.751], ["O", 0.2173, 0.8683, 0.7738], ["O", 0.8919, 0.5605, 0.5831], ["O", 0.6622, 0.056, 0.4939], ["Si", 0.8582, 0.7884, 0.8316], ["O", 0.4579, 0.5263, 0.4399], ["O", 0.7926, 0.5634, 0.7616], ["Si", 0.3687, 0.9267, 0.7843], ["Si", 0.3508, 0.7843, 0.6348], ["O", 0.116, 0.9485, 0.4993], ["O", 0.5264, 0.309, 0.4837], ["O", 0.028, 0.3436, 0.4172], ["O", 0.5791, 0.9909, 0.6042], ["O", 0.0419, 0.8781, 0.9776], ["Si", 0.0603, 0.3025, 0.6175], ["O", 0.6371, 0.8628, 0.5382], ["O", 0.9482, 0.156, 0.9787], ["Si", 0.5739, 0.5121, 0.9001], ["O", 0.7002, 0.2969, 0.6857], ["O", 0.5177, 0.2979, 0.7931], ["O", 0.2445, 0.3557, 0.841], ["O", 0.2681, 0.6438, 0.8127], ["Si", 0.0098, 0.5815, 0.548], ["O", 0.0537, 0.6585, 0.7565], ["O", 0.2737, 0.359, 0.44], ["Si", 0.2049, 0.0322, 0.6011], ["O", 0.8585, 0.9656, 0.5278], ["O", 0.4896, 0.6055, 0.8662], ["O", 0.8185, 0.9335, 0.4164], ["Si", 0.6867, 0.6909, 0.7656], ["O", 0.3764, 0.4233, 0.5715], ["O", 0.0134, 0.0628, 0.4353], ["O", 0.4409, 0.7656, 0.5928], ["O", 0.5489, 0.2401, 0.957], ["O", 0.8451, 0.4476, 0.9792], ["Si", 0.8985, 0.2593, 0.8468], ["B", 0.2872, 0.4878, 0.546], ["O", 0.959, 0.6531, 0.4168], ["O", 0.0377, 0.2075, 0.8238], ["B", 0.7201, 0.9594, 0.5195], ["O", 0.4907, 0.2455, 0.6222], ["O", 0.8398, 0.1381, 0.8751], ["O", 0.9983, 0.6092, 0.9088], ["Si", 0.6199, 0.1737, 0.7095], ["O", 0.7527, 0.7453, 0.9789], ["O", 0.3395, 0.0792, 0.5747], ["Si", 0.5919, 0.8366, 0.5852], ["O", 0.5452, 0.6384, 0.7881], ["O", 0.5432, 0.8462, 0.4167], ["O", 0.5098, 0.4901, 0.9451], ["O", 0.7677, 0.8087, 0.791], ["O", 0.5758, 0.199, 0.5526], ["O", 0.2561, 0.2263, 0.979], ["Si", 0.5522, 0.8733, 0.7056], ["Si", 0.4944, 0.1245, 0.5884], ["O", 0.5821, 0.0801, 0.8949], ["Si", 0.4775, 0.4075, 0.6101], ["Si", 0.3935, 0.228, 0.7668], ["Si", 0.6412, 0.2157, 0.5083], ["O", 0.0271, 0.4359, 0.7907], ["O", 0.1797, 0.6681, 0.9595], ["Si", 0.0116, 0.9029, 0.5348], ["O", 0.2618, 0.0819, 0.4456], ["O", 0.7826, 0.3068, 0.8145], ["Si", 0.3983, 0.4103, 0.4695], ["O", 0.3565, 0.2603, 0.8982], ["O", 0.4609, 0.9068, 0.7447], ["O", 0.2441, 0.3026, 0.7662], ["O", 0.2587, 0.9217, 0.6336], ["O", 0.7288, 0.5653, 0.908], ["O", 0.4314, 0.845, 0.8235], ["O", 1.0, 0.7388, 0.5341], ["Si", 0.7541, 0.5789, 0.6109], ["O", 0.6605, 0.0213, 0.9779], ["O", 0.7965, 0.2781, 0.5136], ["Si", 0.9528, 0.5229, 0.755], ["Si", 0.1194, 0.083, 0.471], ["O", 0.4776, 0.1561, 0.4164], ["Si", 0.7106, 0.0379, 0.8655], ["Si", 0.8382, 0.3893, 0.6772], ["O", 0.0241, 0.8023, 0.824], ["Si", 0.4332, 0.6762, 0.8238], ["O", 0.2506, 0.4879, 0.899], ["O", 0.2505, 0.7508, 0.4172], ["O", 0.3602, 0.0884, 0.7917], ["O", 0.5921, 0.3538, 0.8842], ["O", 0.1515, 0.4333, 0.6324], ["O", 0.8446, 0.6274, 0.843], ["B", 0.283, 0.3649, 0.8801], ["O", 0.9763, 0.4718, 0.5123], ["O", 0.0672, 0.2139, 0.4978], ["O", 0.1095, 0.4221, 0.9597], ["O", 0.6523, 0.0729, 0.821], ["Si", 0.8716, 0.5442, 0.8841], ["O", 0.0079, 0.2971, 0.5703], ["O", 0.4604, 0.8013, 0.671], ["O", 0.7046, 0.7385, 0.6072], ["Si", 0.1391, 0.7372, 0.7926], ["O", 0.6239, 0.4793, 0.5991], ["O", 0.7521, 0.2493, 0.4164], ["O", 0.3923, 0.4778, 0.6468]]}, "definitions": "The barrier for holes is the channel's valence edge less the insulator's, and that for electrons is the insulator's conduction edge less the channel's. By our own rule, the glass's valence edge passes over one filled level for every 20 anions, which in oxides usually puts it 0.2 to 0.7 eV under the highest, and with nitrogen can put it further. Its conduction edge passes over up to as many empty levels that are spread over fewer than ten atoms.", "run_times": ["r²SCAN and HSE06 on the channel's crystal in our DFT code (8 atoms): 9 s on 16 vCPUs (AMD EPYC).", "melt, quench and vibrations of the glass with PET-MAD, 6 runs (118 atoms): 2,269 to 2,342 s each on 4 vCPUs (AMD EPYC).", "r²SCAN relaxation of the glass in our DFT code, 6 runs (118 atoms): 123 to 298 s each on 16 vCPUs (AMD EPYC).", "levels of the glass in our DFT code, once with HSE06 and twice with dielectric-dependent PBE0, 6 runs (118 atoms): 240 to 403 s each on 16 vCPUs (AMD EPYC, Intel Xeon).", "melt and quench of the insulator on the channel with PET-MAD, 10 runs (253 atoms): 647 to 1,498 s each on 16 vCPUs (AMD EPYC, Intel Xeon).", "r²SCAN relaxation of the stack in our DFT code, 10 runs (253 atoms): 77 to 260 s each on 16 vCPUs (AMD EPYC, Intel Xeon)."]}